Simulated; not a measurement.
{"material": "amorphous Tm₀.₆Ta₀.₄O₁.₉ on GaN", "family": "amorphous insulators on GaN and silicon carbide", "design": {"channel": "GaN", "host": "Tm", "guest": "Ta", "share": 0.4, "nitrogen": 0}, "what": "one periodic stack of amorphous Tm₀.₆Ta₀.₄O₁.₉ and GaN(0001), with two interfaces", "formula": "Ga120Ta14Tm22H18N120O77", "method": "Quenched from the melt with the learned potential PET-MAD, and partly relaxed in r²SCAN (our DFT code) with the channel's inner planes held. The barriers use this stack's line-up, HSE06 edges for the channel, and dielectric-dependent PBE0 edges for the vibrating glass. The channel is two mirrored halves, whose backs are capped with hydrogen and face each other across a gap.", "check_against_measurements": {"summary": "Barriers for holes were compared with 18 photoemission values from three groups, mostly of simple oxides on GaN. A change of insulator within one group's values was 0.63 eV off, against 1.03 eV for predicting no change, but among the metal oxides alone it was hardly better than predicting no change. Barriers for electrons failed the same check (1.6 eV off, no better than no change), and oxynitrides, the interface's own dipole and the other properties are unchecked.", "properties": {"barrier for holes": {"bar": "missed, with an error in a change of 0.63 eV, where 0.5 was allowed and predicting no change gives 1.03", "least_change_taken_as_resolved": "0.65 eV"}}, "failed": {"barrier for electrons": "an error in a change of 1.63 eV, against a bar of 0.50 and 1.60 for predicting no change"}}, "known_limit": "Against 12 measured cases on GaN and SiC, ten of this method's conduction edges were within about 0.8 eV, as often high as low. MgO's was about 3 eV too low, and that of an oxide of Al and Ti 1.5 eV too high. So a change in the barrier for electrons between insulators was no better than predicting none. Where our DFT code holds a lanthanide's 4f shell in the core, it uses pslibrary's PAW files with an added f projector. That projector was set by agreement with VASP, so a repeat in VASP isn't wholly independent.", "caveats": ["The learned potential treated Tm as Lu. DFT has Tm with its 4f shell in the core, so the edges leave out any 4f levels.", "By our own rule, a cell is partly crystallised if its cations' strongest Bragg peak is over half a perfect crystal's. Glassy ones have 0.15 to 0.4 of it, and some lie between.", "The hybrid's gaps of these glasses can miss those of real films by about 2 eV either way. Silica's is 9.9 eV against a measured 8.9 (Afanas'ev and Stesmans, 2000), and MgO's barriers on GaN are 2.3 eV for holes and 0.1 for electrons, against a measured 1.2 and 2.8 (Supardan and colleagues, 2019)."], "quench_ps": 13.8, "partly_crystallised": false, "strongest_bragg_peak_of_the_cations": 0.227, "barriers_ev": {"electrons": 1.353, "holes": 1.353}, "r2scan_gap_at_one_k_point_ev": 2.137, "largest_force_left_ev_angstrom": 0.087, "structure_from_learned_potential": {"lattice_angstrom": [[9.567, 5.524, 0.0], [-9.567, 5.524, 0.0], [0.0, 0.0, 44.648]], "sites_fractional": [["Ga", 0.9929, 0.4943, 0.6273], ["Ga", 0.1577, 0.8239, 0.627], ["Ga", 0.9986, 0.9976, 0.6299], ["Ga", 0.1645, 0.332, 0.6258], ["Ga", 0.3238, 0.6619, 0.6299], ["Ga", 0.3324, 0.1672, 0.6301], ["Ga", 0.4974, 0.5014, 0.6283], ["Ga", 0.6617, 0.8309, 0.6297], ["Ga", 0.4953, 0.0014, 0.6279], ["Ga", 0.6632, 0.3355, 0.6273], ["Ga", 0.8277, 0.6649, 0.6298], ["Ga", 0.8314, 0.1654, 0.6277], ["N", 0.1609, 0.6603, 0.6136], ["N", 0.326, 0.9951, 0.6144], ["N", 0.1635, 0.164, 0.6144], ["N", 0.3303, 0.5013, 0.6139], ["N", 0.4934, 0.8302, 0.6156], ["N", 0.4954, 0.3331, 0.6137], ["N", 0.6633, 0.6677, 0.6139], ["N", 0.8307, 0.9978, 0.6153], ["N", 0.6648, 0.1665, 0.614], ["N", 0.8315, 0.5013, 0.6137], ["N", 0.9947, 0.8304, 0.6141], ["N", 0.996, 0.3305, 0.6131], ["Ga", 0.1666, 0.6659, 0.57], ["Ga", 0.3323, 0.9997, 0.5706], ["Ga", 0.1664, 0.1655, 0.5706], ["Ga", 0.3337, 0.5009, 0.5702], ["Ga", 0.4992, 0.8326, 0.5711], ["Ga", 0.4989, 0.3332, 0.5704], ["Ga", 0.6666, 0.667, 0.5705], ["Ga", 0.8332, 0.9993, 0.5709], ["Ga", 0.6666, 0.1668, 0.5702], ["Ga", 0.8332, 0.5009, 0.5702], ["Ga", 0.9988, 0.8328, 0.5705], ["Ga", 0.9993, 0.3331, 0.5697], ["N", 0.0, 0.5, 0.5559], ["N", 0.1667, 0.8333, 0.5559], ["N", 0.0, 0.0, 0.5559], ["N", 0.1667, 0.3333, 0.5559], ["N", 0.3333, 0.6667, 0.5559], ["N", 0.3333, 0.1667, 0.5559], ["N", 0.5, 0.5, 0.5559], ["N", 0.6667, 0.8333, 0.5559], ["N", 0.5, 0.0, 0.5559], ["N", 0.6667, 0.3333, 0.5559], ["N", 0.8333, 0.6667, 0.5559], ["N", 0.8333, 0.1667, 0.5559], ["Ga", 0.0, 0.5, 0.5121], ["Ga", 0.1667, 0.8333, 0.5121], ["Ga", 0.0, 0.0, 0.5121], ["Ga", 0.1667, 0.3333, 0.5121], ["Ga", 0.3333, 0.6667, 0.5121], ["Ga", 0.3333, 0.1667, 0.5121], ["Ga", 0.5, 0.5, 0.5121], ["Ga", 0.6667, 0.8333, 0.5121], ["Ga", 0.5, 0.0, 0.5121], ["Ga", 0.6667, 0.3333, 0.5121], ["Ga", 0.8333, 0.6667, 0.5121], ["Ga", 0.8333, 0.1667, 0.5121], ["N", 0.1667, 0.6667, 0.4977], ["N", 0.3333, 1.0, 0.4977], ["N", 0.1667, 0.1667, 0.4977], ["N", 0.3333, 0.5, 0.4977], ["N", 0.5, 0.8333, 0.4977], ["N", 0.5, 0.3333, 0.4977], ["N", 0.6667, 0.6667, 0.4977], ["N", 0.8333, 1.0, 0.4977], ["N", 0.6667, 0.1667, 0.4977], ["N", 0.8333, 0.5, 0.4977], ["N", 0.0, 0.8333, 0.4977], ["N", 1.0, 0.3333, 0.4977], ["Ga", 0.1667, 0.6667, 0.4539], ["Ga", 0.3333, 1.0, 0.4539], ["Ga", 0.1667, 0.1667, 0.4539], ["Ga", 0.3333, 0.5, 0.4539], ["Ga", 0.5, 0.8333, 0.4539], ["Ga", 0.5, 0.3333, 0.4539], ["Ga", 0.6667, 0.6667, 0.4539], ["Ga", 0.8333, 1.0, 0.4539], ["Ga", 0.6667, 0.1667, 0.4539], ["Ga", 0.8333, 0.5, 0.4539], ["Ga", 0.0, 0.8333, 0.4539], ["Ga", 1.0, 0.3333, 0.4539], ["N", 0.0, 0.5, 0.4396], ["N", 0.1667, 0.8333, 0.4396], ["N", 0.0, 0.0, 0.4396], ["N", 0.1667, 0.3333, 0.4396], ["N", 0.3333, 0.6667, 0.4396], ["N", 0.3333, 0.1667, 0.4396], ["N", 0.5, 0.5, 0.4396], ["N", 0.6667, 0.8333, 0.4396], ["N", 0.5, 0.0, 0.4396], ["N", 0.6667, 0.3333, 0.4396], ["N", 0.8333, 0.6667, 0.4396], ["N", 0.8333, 0.1667, 0.4396], ["Ga", 0.0, 0.5, 0.3957], ["Ga", 0.1667, 0.8333, 0.3957], ["Ga", 0.0, 0.0, 0.3957], ["Ga", 0.1667, 0.3333, 0.3957], ["Ga", 0.3333, 0.6667, 0.3957], ["Ga", 0.3333, 0.1667, 0.3957], ["Ga", 0.5, 0.5, 0.3957], ["Ga", 0.6667, 0.8333, 0.3957], ["Ga", 0.5, 0.0, 0.3957], ["Ga", 0.6667, 0.3333, 0.3957], ["Ga", 0.8333, 0.6667, 0.3957], ["Ga", 0.8333, 0.1667, 0.3957], ["N", 0.1667, 0.6667, 0.3814], ["N", 0.3333, 1.0, 0.3814], ["N", 0.1667, 0.1667, 0.3814], ["N", 0.3333, 0.5, 0.3814], ["N", 0.5, 0.8333, 0.3814], ["N", 0.5, 0.3333, 0.3814], ["N", 0.6667, 0.6667, 0.3814], ["N", 0.8333, 1.0, 0.3814], ["N", 0.6667, 0.1667, 0.3814], ["N", 0.8333, 0.5, 0.3814], ["N", 0.0, 0.8333, 0.3814], ["N", 1.0, 0.3333, 0.3814], ["H", 0.3333, 1.0, 0.3586], ["H", 0.1667, 0.1667, 0.3586], ["H", 0.3333, 0.5, 0.3586], ["H", 0.5, 0.8333, 0.3586], ["H", 0.6667, 0.6667, 0.3586], ["H", 0.6667, 0.1667, 0.3586], ["H", 0.8333, 0.5, 0.3586], ["H", 0.0, 0.8333, 0.3586], ["H", 1.0, 0.3333, 0.3586], ["Ga", 0.0053, 0.5018, 0.002], ["Ga", 0.1711, 0.8337, 0.9992], ["Ga", 0.0052, 0.0031, 0.0024], ["Ga", 0.1725, 0.3355, 0.9997], ["Ga", 0.3382, 0.6662, 0.0003], ["Ga", 0.3388, 0.1683, 0.9992], ["Ga", 0.5024, 0.5003, 0.0002], ["Ga", 0.6694, 0.8361, 0.9988], ["Ga", 0.5055, 0.0045, 0.0005], ["Ga", 0.6698, 0.3347, 0.0022], ["Ga", 0.8355, 0.6661, 0.0], ["Ga", 0.8378, 0.1684, 0.0016], ["N", 0.1702, 0.6684, 0.0146], ["N", 0.336, 0.002, 0.0142], ["N", 0.1729, 0.1691, 0.0144], ["N", 0.3367, 0.4998, 0.0149], ["N", 0.5059, 0.8373, 0.0143], ["N", 0.5027, 0.3333, 0.0146], ["N", 0.6692, 0.6689, 0.013], ["N", 0.8363, 0.0001, 0.015], ["N", 0.6723, 0.1694, 0.0149], ["N", 0.8369, 0.5012, 0.0153], ["N", 0.0028, 0.8332, 0.0135], ["N", 0.006, 0.3348, 0.0142], ["Ga", 0.1677, 0.6675, 0.0582], ["Ga", 0.3336, 0.0004, 0.0579], ["Ga", 0.1683, 0.1676, 0.0582], ["Ga", 0.3337, 0.5001, 0.0582], ["Ga", 0.5011, 0.8339, 0.0579], ["Ga", 0.4998, 0.333, 0.0583], ["Ga", 0.6669, 0.6672, 0.0576], ["Ga", 0.8331, 0.9993, 0.0584], ["Ga", 0.6671, 0.1666, 0.0586], ["Ga", 0.8338, 0.5003, 0.0587], ["Ga", 0.0006, 0.8328, 0.0579], ["Ga", 0.0013, 0.3335, 0.0583], ["N", 0.0, 0.5, 0.0725], ["N", 0.1667, 0.8333, 0.0725], ["N", 0.0, 0.0, 0.0725], ["N", 0.1667, 0.3333, 0.0725], ["N", 0.3333, 0.6667, 0.0725], ["N", 0.3333, 0.1667, 0.0725], ["N", 0.5, 0.5, 0.0725], ["N", 0.6667, 0.8333, 0.0725], ["N", 0.5, 0.0, 0.0725], ["N", 0.6667, 0.3333, 0.0725], ["N", 0.8333, 0.6667, 0.0725], ["N", 0.8333, 0.1667, 0.0725], ["Ga", 0.0, 0.5, 0.1163], ["Ga", 0.1667, 0.8333, 0.1163], ["Ga", 0.0, 0.0, 0.1163], ["Ga", 0.1667, 0.3333, 0.1163], ["Ga", 0.3333, 0.6667, 0.1163], ["Ga", 0.3333, 0.1667, 0.1163], ["Ga", 0.5, 0.5, 0.1163], ["Ga", 0.6667, 0.8333, 0.1163], ["Ga", 0.5, 0.0, 0.1163], ["Ga", 0.6667, 0.3333, 0.1163], ["Ga", 0.8333, 0.6667, 0.1163], ["Ga", 0.8333, 0.1667, 0.1163], ["N", 0.1667, 0.6667, 0.1307], ["N", 0.3333, 1.0, 0.1307], ["N", 0.1667, 0.1667, 0.1307], ["N", 0.3333, 0.5, 0.1307], ["N", 0.5, 0.8333, 0.1307], ["N", 0.5, 0.3333, 0.1307], ["N", 0.6667, 0.6667, 0.1307], ["N", 0.8333, 1.0, 0.1307], ["N", 0.6667, 0.1667, 0.1307], ["N", 0.8333, 0.5, 0.1307], ["N", 0.0, 0.8333, 0.1307], ["N", 1.0, 0.3333, 0.1307], ["Ga", 0.1667, 0.6667, 0.1745], ["Ga", 0.3333, 1.0, 0.1745], ["Ga", 0.1667, 0.1667, 0.1745], ["Ga", 0.3333, 0.5, 0.1745], ["Ga", 0.5, 0.8333, 0.1745], ["Ga", 0.5, 0.3333, 0.1745], ["Ga", 0.6667, 0.6667, 0.1745], ["Ga", 0.8333, 1.0, 0.1745], ["Ga", 0.6667, 0.1667, 0.1745], ["Ga", 0.8333, 0.5, 0.1745], ["Ga", 0.0, 0.8333, 0.1745], ["Ga", 1.0, 0.3333, 0.1745], ["N", 0.0, 0.5, 0.1888], ["N", 0.1667, 0.8333, 0.1888], ["N", 0.0, 0.0, 0.1888], ["N", 0.1667, 0.3333, 0.1888], ["N", 0.3333, 0.6667, 0.1888], ["N", 0.3333, 0.1667, 0.1888], ["N", 0.5, 0.5, 0.1888], ["N", 0.6667, 0.8333, 0.1888], ["N", 0.5, 0.0, 0.1888], ["N", 0.6667, 0.3333, 0.1888], ["N", 0.8333, 0.6667, 0.1888], ["N", 0.8333, 0.1667, 0.1888], ["Ga", 0.0, 0.5, 0.2327], ["Ga", 0.1667, 0.8333, 0.2327], ["Ga", 0.0, 0.0, 0.2327], ["Ga", 0.1667, 0.3333, 0.2327], ["Ga", 0.3333, 0.6667, 0.2327], ["Ga", 0.3333, 0.1667, 0.2327], ["Ga", 0.5, 0.5, 0.2327], ["Ga", 0.6667, 0.8333, 0.2327], ["Ga", 0.5, 0.0, 0.2327], ["Ga", 0.6667, 0.3333, 0.2327], ["Ga", 0.8333, 0.6667, 0.2327], ["Ga", 0.8333, 0.1667, 0.2327], ["N", 0.1667, 0.6667, 0.247], ["N", 0.3333, 1.0, 0.247], ["N", 0.1667, 0.1667, 0.247], ["N", 0.3333, 0.5, 0.247], ["N", 0.5, 0.8333, 0.247], ["N", 0.5, 0.3333, 0.247], ["N", 0.6667, 0.6667, 0.247], ["N", 0.8333, 1.0, 0.247], ["N", 0.6667, 0.1667, 0.247], ["N", 0.8333, 0.5, 0.247], ["N", 0.0, 0.8333, 0.247], ["N", 1.0, 0.3333, 0.247], ["H", 0.3333, 1.0, 0.2699], ["H", 0.1667, 0.1667, 0.2699], ["H", 0.3333, 0.5, 0.2699], ["H", 0.5, 0.8333, 0.2699], ["H", 0.6667, 0.6667, 0.2699], ["H", 0.6667, 0.1667, 0.2699], ["H", 0.8333, 0.5, 0.2699], ["H", 0.0, 0.8333, 0.2699], ["H", 1.0, 0.3333, 0.2699], ["O", 0.1059, 0.5973, 0.8515], ["O", 0.6065, 0.9594, 0.8437], ["Ta", 0.0417, 0.2844, 0.8063], ["Tm", 0.178, 0.9829, 0.6914], ["O", 0.7853, 0.3409, 0.9061], ["Ta", 0.427, 0.9064, 0.8667], ["O", 0.5082, 0.0229, 0.9596], ["O", 0.5019, 0.3329, 0.9049], ["O", 0.9165, 0.1299, 0.7811], ["O", 0.7211, 0.5459, 0.8579], ["O", 0.3449, 0.8113, 0.7773], ["Tm", 0.1748, 0.6476, 0.8056], ["O", 0.0105, 0.4239, 0.7913], ["O", 0.4935, 0.3371, 0.7922], ["O", 0.0248, 0.8716, 0.736], ["O", 0.5031, 0.6136, 0.8528], ["O", 0.1586, 0.3455, 0.6673], ["O", 0.4397, 0.4046, 0.726], ["O", 0.2482, 0.0804, 0.7351], ["Tm", 0.6602, 0.3839, 0.8229], ["O", 0.8453, 0.8342, 0.8001], ["O", 0.7032, 0.8656, 0.9567], ["O", 0.3419, 0.1763, 0.956], ["O", 0.1221, 0.0795, 0.8484], ["O", 0.3228, 0.9553, 0.8409], ["Ta", 0.1011, 0.6338, 0.6973], ["O", 0.8727, 0.0897, 0.9002], ["Ta", 0.4465, 0.7126, 0.7683], ["Ta", 0.9564, 0.4798, 0.8757], ["Tm", 0.166, 0.9938, 0.9305], ["O", 0.3388, 0.0105, 0.9009], ["O", 0.933, 0.6123, 0.9021], ["O", 0.0128, 0.0216, 0.96], ["Ta", 0.0135, 0.3052, 0.6954], ["Tm", 0.4525, 0.2507, 0.7497], ["O", 0.3817, 0.0495, 0.7743], ["O", 0.1842, 0.2653, 0.7862], ["O", 0.0025, 0.7736, 0.8495], ["Tm", 0.6382, 0.4856, 0.6975], ["Tm", 0.5115, 0.0228, 0.8036], ["O", 0.2398, 0.8187, 0.7213], ["O", 0.4877, 0.468, 0.9596], ["O", 0.5624, 0.1735, 0.8448], ["Tm", 0.3817, 0.4318, 0.8069], ["O", 0.3019, 0.6619, 0.6728], ["Ta", 0.5444, 0.4975, 0.8792], ["Ta", 0.2127, 0.9007, 0.7577], ["O", 0.9572, 0.5818, 0.7248], ["O", 0.0007, 0.9766, 0.6713], ["Tm", 0.552, 0.1765, 0.926], ["Tm", 0.8608, 0.7018, 0.7635], ["Ta", 0.8578, 0.7406, 0.8829], ["Tm", 0.3596, 0.8341, 0.9382], ["Tm", 0.7426, 0.1539, 0.8668], ["O", 0.3274, 0.1532, 0.6702], ["Tm", 0.3362, 0.4767, 0.7001], ["Tm", 0.667, 0.1882, 0.6932], ["Ta", 0.3421, 0.345, 0.9353], ["O", 0.727, 0.6603, 0.7281], ["Tm", 0.0705, 0.2129, 0.8763], ["O", 0.0617, 0.4034, 0.8904], ["Ta", 0.7449, 0.0604, 0.7536], ["O", 0.85, 0.1554, 0.9601], ["O", 0.1929, 0.3847, 0.8381], ["O", 0.0859, 0.2198, 0.7183], ["O", 0.4907, 0.5106, 0.6691], ["O", 0.1342, 0.4854, 0.7159], ["O", 0.8372, 0.3687, 0.8462], ["O", 0.9587, 0.8838, 0.9098], ["O", 0.6145, 0.9036, 0.7826], ["O", 0.1887, 0.8476, 0.9579], ["O", 0.802, 0.6595, 0.6702], ["Ta", 0.0075, 0.9135, 0.8257], ["O", 0.8327, 0.6325, 0.959], ["O", 0.7898, 0.5079, 0.7867], ["O", 0.1968, 0.3311, 0.9583], ["O", 0.8491, 0.1882, 0.6702], ["O", 0.443, 0.6801, 0.7278], ["O", 0.3698, 0.4734, 0.9012], ["O", 0.3729, 0.7483, 0.8368], ["O", 0.0789, 0.7362, 0.7797], ["O", 0.2901, 0.5557, 0.7841], ["O", 0.3346, 0.754, 0.8939], ["O", 0.5489, 0.6439, 0.7905], ["O", 0.2153, 0.1864, 0.9047], ["O", 0.8316, 0.9687, 0.7356], ["Tm", 0.8394, 0.3953, 0.7568], ["Tm", 0.8172, 0.8283, 0.6966], ["O", 0.8506, 0.2366, 0.7274], ["O", 0.6681, 0.3452, 0.6679], ["O", 0.9961, 0.4819, 0.6697], ["O", 0.5055, 0.0138, 0.6693], ["O", 0.3506, 0.6745, 0.9606], ["Tm", 0.3437, 0.1428, 0.8636], ["Ta", 0.8578, 0.0164, 0.9395], ["Ta", 0.8415, 0.4875, 0.9399], ["O", 0.9849, 0.4894, 0.9599], ["O", 0.5931, 0.0016, 0.7267], ["O", 0.6497, 0.3195, 0.7282], ["O", 0.8289, 0.8594, 0.8562], ["O", 0.4481, 0.3568, 0.8478], ["O", 0.6551, 0.8387, 0.6717], ["Tm", 0.2881, 0.5709, 0.8686], ["O", 0.699, 0.1825, 0.7804], ["O", 0.6812, 0.3396, 0.9599], ["O", 0.1212, 0.9777, 0.7915], ["Tm", 0.4834, 0.839, 0.6923], ["Tm", 0.0569, 0.0789, 0.7538], ["Tm", 0.6534, 0.8013, 0.8252], ["O", 0.6844, 0.6531, 0.9037], ["O", 0.5728, 0.0244, 0.8973], ["O", 0.1238, 0.7803, 0.6689], ["O", 0.9257, 0.1794, 0.8398]]}, "structure_after_r2scan": {"lattice_angstrom": [[9.567, 5.524, 0.0], [-9.567, 5.524, 0.0], [0.0, 0.0, 44.648]], "sites_fractional": [["Ga", 0.9936, 0.4956, 0.6274], ["Ga", 0.1579, 0.8245, 0.627], ["Ga", 0.9997, 0.9986, 0.6296], ["Ga", 0.1643, 0.3328, 0.6257], ["Ga", 0.3242, 0.6626, 0.6298], ["Ga", 0.3331, 0.1685, 0.6295], ["Ga", 0.4973, 0.5019, 0.6284], ["Ga", 0.6627, 0.8317, 0.6296], ["Ga", 0.4954, 0.0017, 0.6279], ["Ga", 0.6637, 0.3363, 0.6271], ["Ga", 0.8281, 0.6657, 0.6296], ["Ga", 0.8321, 0.1667, 0.6275], ["N", 0.1613, 0.661, 0.6136], ["N", 0.3262, 0.9956, 0.6143], ["N", 0.1639, 0.1654, 0.6141], ["N", 0.3303, 0.5018, 0.6139], ["N", 0.4942, 0.8308, 0.6155], ["N", 0.4963, 0.3346, 0.6136], ["N", 0.6633, 0.6681, 0.6138], ["N", 0.8316, 0.9989, 0.6152], ["N", 0.665, 0.1669, 0.614], ["N", 0.8322, 0.5021, 0.6137], ["N", 0.9955, 0.8313, 0.6139], ["N", 0.9963, 0.332, 0.613], ["Ga", 0.1665, 0.6659, 0.5701], ["Ga", 0.3323, 0.9996, 0.5706], ["Ga", 0.1664, 0.1658, 0.5705], ["Ga", 0.3338, 0.501, 0.5703], ["Ga", 0.4992, 0.8326, 0.5711], ["Ga", 0.4991, 0.3335, 0.5703], ["Ga", 0.6665, 0.667, 0.5706], ["Ga", 0.8333, 0.9994, 0.5709], ["Ga", 0.6666, 0.1668, 0.5703], ["Ga", 0.8334, 0.501, 0.5703], ["Ga", 0.9989, 0.8328, 0.5705], ["Ga", 0.9994, 0.3333, 0.5697], ["N", 0.0, 0.5, 0.5559], ["N", 0.1667, 0.8333, 0.5559], ["N", 0.0, 0.0, 0.5559], ["N", 0.1667, 0.3333, 0.5559], ["N", 0.3333, 0.6667, 0.5559], ["N", 0.3333, 0.1667, 0.5559], ["N", 0.5, 0.5, 0.5559], ["N", 0.6667, 0.8333, 0.5559], ["N", 0.5, 0.0, 0.5559], ["N", 0.6667, 0.3333, 0.5559], ["N", 0.8333, 0.6667, 0.5559], ["N", 0.8333, 0.1667, 0.5559], ["Ga", 0.0, 0.5, 0.5121], ["Ga", 0.1667, 0.8333, 0.5121], ["Ga", 0.0, 0.0, 0.5121], ["Ga", 0.1667, 0.3333, 0.5121], ["Ga", 0.3333, 0.6667, 0.5121], ["Ga", 0.3333, 0.1667, 0.5121], ["Ga", 0.5, 0.5, 0.5121], ["Ga", 0.6667, 0.8333, 0.5121], ["Ga", 0.5, 0.0, 0.5121], ["Ga", 0.6667, 0.3333, 0.5121], ["Ga", 0.8333, 0.6667, 0.5121], ["Ga", 0.8333, 0.1667, 0.5121], ["N", 0.1667, 0.6667, 0.4977], ["N", 0.3333, 1.0, 0.4977], ["N", 0.1667, 0.1667, 0.4977], ["N", 0.3333, 0.5, 0.4977], ["N", 0.5, 0.8333, 0.4977], ["N", 0.5, 0.3333, 0.4977], ["N", 0.6667, 0.6667, 0.4977], ["N", 0.8333, 1.0, 0.4977], ["N", 0.6667, 0.1667, 0.4977], ["N", 0.8333, 0.5, 0.4977], ["N", 0.0, 0.8333, 0.4977], ["N", 1.0, 0.3333, 0.4977], ["Ga", 0.1667, 0.6667, 0.4539], ["Ga", 0.3333, 1.0, 0.4539], ["Ga", 0.1667, 0.1667, 0.4539], ["Ga", 0.3333, 0.5, 0.4539], ["Ga", 0.5, 0.8333, 0.4539], ["Ga", 0.5, 0.3333, 0.4539], ["Ga", 0.6667, 0.6667, 0.4539], ["Ga", 0.8333, 1.0, 0.4539], ["Ga", 0.6667, 0.1667, 0.4539], ["Ga", 0.8333, 0.5, 0.4539], ["Ga", 0.0, 0.8333, 0.4539], ["Ga", 1.0, 0.3333, 0.4539], ["N", 0.0, 0.5, 0.4396], ["N", 0.1667, 0.8333, 0.4396], ["N", 0.0, 0.0, 0.4396], ["N", 0.1667, 0.3333, 0.4396], ["N", 0.3333, 0.6667, 0.4396], ["N", 0.3333, 0.1667, 0.4396], ["N", 0.5, 0.5, 0.4396], ["N", 0.6667, 0.8333, 0.4396], ["N", 0.5, 0.0, 0.4396], ["N", 0.6667, 0.3333, 0.4396], ["N", 0.8333, 0.6667, 0.4396], ["N", 0.8333, 0.1667, 0.4396], ["Ga", 0.0, 0.5, 0.3957], ["Ga", 0.1667, 0.8333, 0.3957], ["Ga", 0.0, 0.0, 0.3957], ["Ga", 0.1667, 0.3333, 0.3957], ["Ga", 0.3333, 0.6667, 0.3957], ["Ga", 0.3333, 0.1667, 0.3957], ["Ga", 0.5, 0.5, 0.3957], ["Ga", 0.6667, 0.8333, 0.3957], ["Ga", 0.5, 0.0, 0.3957], ["Ga", 0.6667, 0.3333, 0.3957], ["Ga", 0.8333, 0.6667, 0.3957], ["Ga", 0.8333, 0.1667, 0.3957], ["N", 0.1667, 0.6667, 0.3814], ["N", 0.3333, 1.0, 0.3814], ["N", 0.1667, 0.1667, 0.3814], ["N", 0.3333, 0.5, 0.3814], ["N", 0.5, 0.8333, 0.3814], ["N", 0.5, 0.3333, 0.3814], ["N", 0.6667, 0.6667, 0.3814], ["N", 0.8333, 1.0, 0.3814], ["N", 0.6667, 0.1667, 0.3814], ["N", 0.8333, 0.5, 0.3814], ["N", 0.0, 0.8333, 0.3814], ["N", 1.0, 0.3333, 0.3814], ["H", 0.3333, 1.0, 0.3586], ["H", 0.1667, 0.1667, 0.3586], ["H", 0.3333, 0.5, 0.3586], ["H", 0.5, 0.8333, 0.3586], ["H", 0.6667, 0.6667, 0.3586], ["H", 0.6667, 0.1667, 0.3586], ["H", 0.8333, 0.5, 0.3586], ["H", 0.0, 0.8333, 0.3586], ["H", 1.0, 0.3333, 0.3586], ["Ga", 0.0049, 0.5016, 0.0016], ["Ga", 0.1716, 0.8337, 0.9991], ["Ga", 0.0049, 0.003, 0.0022], ["Ga", 0.1724, 0.3354, 0.9994], ["Ga", 0.3377, 0.6659, 0.0], ["Ga", 0.3385, 0.168, 0.9991], ["Ga", 0.5019, 0.5, 1.0], ["Ga", 0.6686, 0.8354, 0.9986], ["Ga", 0.5055, 0.0051, 0.0006], ["Ga", 0.6696, 0.3345, 0.0022], ["Ga", 0.835, 0.666, 0.9998], ["Ga", 0.8377, 0.1681, 0.0012], ["N", 0.1698, 0.668, 0.0145], ["N", 0.336, 0.0022, 0.0144], ["N", 0.1727, 0.1691, 0.0144], ["N", 0.3365, 0.4996, 0.0149], ["N", 0.5056, 0.8373, 0.0142], ["N", 0.5025, 0.3332, 0.0146], ["N", 0.6689, 0.6687, 0.0131], ["N", 0.8359, 0.9998, 0.0149], ["N", 0.673, 0.1698, 0.015], ["N", 0.8369, 0.5013, 0.0153], ["N", 0.0029, 0.8331, 0.0134], ["N", 0.0058, 0.3345, 0.014], ["Ga", 0.1675, 0.6674, 0.0581], ["Ga", 0.3335, 0.0005, 0.0579], ["Ga", 0.1683, 0.1677, 0.0581], ["Ga", 0.3336, 0.4999, 0.0581], ["Ga", 0.501, 0.8339, 0.0578], ["Ga", 0.4996, 0.333, 0.0582], ["Ga", 0.6668, 0.6672, 0.0575], ["Ga", 0.8329, 0.9994, 0.0584], ["Ga", 0.6672, 0.1667, 0.0585], ["Ga", 0.8339, 0.5004, 0.0586], ["Ga", 0.0006, 0.8328, 0.0578], ["Ga", 0.0013, 0.3335, 0.0581], ["N", 0.0, 0.5, 0.0725], ["N", 0.1667, 0.8333, 0.0725], ["N", 0.0, 0.0, 0.0725], ["N", 0.1667, 0.3333, 0.0725], ["N", 0.3333, 0.6667, 0.0725], ["N", 0.3333, 0.1667, 0.0725], ["N", 0.5, 0.5, 0.0725], ["N", 0.6667, 0.8333, 0.0725], ["N", 0.5, 0.0, 0.0725], ["N", 0.6667, 0.3333, 0.0725], ["N", 0.8333, 0.6667, 0.0725], ["N", 0.8333, 0.1667, 0.0725], ["Ga", 0.0, 0.5, 0.1163], ["Ga", 0.1667, 0.8333, 0.1163], ["Ga", 0.0, 0.0, 0.1163], ["Ga", 0.1667, 0.3333, 0.1163], ["Ga", 0.3333, 0.6667, 0.1163], ["Ga", 0.3333, 0.1667, 0.1163], ["Ga", 0.5, 0.5, 0.1163], ["Ga", 0.6667, 0.8333, 0.1163], ["Ga", 0.5, 0.0, 0.1163], ["Ga", 0.6667, 0.3333, 0.1163], ["Ga", 0.8333, 0.6667, 0.1163], ["Ga", 0.8333, 0.1667, 0.1163], ["N", 0.1667, 0.6667, 0.1307], ["N", 0.3333, 1.0, 0.1307], ["N", 0.1667, 0.1667, 0.1307], ["N", 0.3333, 0.5, 0.1307], ["N", 0.5, 0.8333, 0.1307], ["N", 0.5, 0.3333, 0.1307], ["N", 0.6667, 0.6667, 0.1307], ["N", 0.8333, 1.0, 0.1307], ["N", 0.6667, 0.1667, 0.1307], ["N", 0.8333, 0.5, 0.1307], ["N", 0.0, 0.8333, 0.1307], ["N", 1.0, 0.3333, 0.1307], ["Ga", 0.1667, 0.6667, 0.1745], ["Ga", 0.3333, 1.0, 0.1745], ["Ga", 0.1667, 0.1667, 0.1745], ["Ga", 0.3333, 0.5, 0.1745], ["Ga", 0.5, 0.8333, 0.1745], ["Ga", 0.5, 0.3333, 0.1745], ["Ga", 0.6667, 0.6667, 0.1745], ["Ga", 0.8333, 1.0, 0.1745], ["Ga", 0.6667, 0.1667, 0.1745], ["Ga", 0.8333, 0.5, 0.1745], ["Ga", 0.0, 0.8333, 0.1745], ["Ga", 1.0, 0.3333, 0.1745], ["N", 0.0, 0.5, 0.1888], ["N", 0.1667, 0.8333, 0.1888], ["N", 0.0, 0.0, 0.1888], ["N", 0.1667, 0.3333, 0.1888], ["N", 0.3333, 0.6667, 0.1888], ["N", 0.3333, 0.1667, 0.1888], ["N", 0.5, 0.5, 0.1888], ["N", 0.6667, 0.8333, 0.1888], ["N", 0.5, 0.0, 0.1888], ["N", 0.6667, 0.3333, 0.1888], ["N", 0.8333, 0.6667, 0.1888], ["N", 0.8333, 0.1667, 0.1888], ["Ga", 0.0, 0.5, 0.2327], ["Ga", 0.1667, 0.8333, 0.2327], ["Ga", 0.0, 0.0, 0.2327], ["Ga", 0.1667, 0.3333, 0.2327], ["Ga", 0.3333, 0.6667, 0.2327], ["Ga", 0.3333, 0.1667, 0.2327], ["Ga", 0.5, 0.5, 0.2327], ["Ga", 0.6667, 0.8333, 0.2327], ["Ga", 0.5, 0.0, 0.2327], ["Ga", 0.6667, 0.3333, 0.2327], ["Ga", 0.8333, 0.6667, 0.2327], ["Ga", 0.8333, 0.1667, 0.2327], ["N", 0.1667, 0.6667, 0.247], ["N", 0.3333, 1.0, 0.247], ["N", 0.1667, 0.1667, 0.247], ["N", 0.3333, 0.5, 0.247], ["N", 0.5, 0.8333, 0.247], ["N", 0.5, 0.3333, 0.247], ["N", 0.6667, 0.6667, 0.247], ["N", 0.8333, 1.0, 0.247], ["N", 0.6667, 0.1667, 0.247], ["N", 0.8333, 0.5, 0.247], ["N", 0.0, 0.8333, 0.247], ["N", 1.0, 0.3333, 0.247], ["H", 0.3333, 1.0, 0.2699], ["H", 0.1667, 0.1667, 0.2699], ["H", 0.3333, 0.5, 0.2699], ["H", 0.5, 0.8333, 0.2699], ["H", 0.6667, 0.6667, 0.2699], ["H", 0.6667, 0.1667, 0.2699], ["H", 0.8333, 0.5, 0.2699], ["H", 0.0, 0.8333, 0.2699], ["H", 1.0, 0.3333, 0.2699], ["O", 0.1006, 0.5927, 0.8522], ["O", 0.6017, 0.9544, 0.8438], ["Ta", 0.0395, 0.2846, 0.807], ["Tm", 0.1819, 0.9861, 0.6914], ["O", 0.7791, 0.3377, 0.9066], ["Ta", 0.422, 0.9024, 0.8666], ["O", 0.5099, 0.0257, 0.96], ["O", 0.501, 0.3334, 0.9055], ["O", 0.9148, 0.1351, 0.7807], ["O", 0.7199, 0.5436, 0.8583], ["O", 0.3438, 0.8119, 0.778], ["Tm", 0.1712, 0.6489, 0.8064], ["O", 0.0092, 0.4254, 0.7925], ["O", 0.4931, 0.3411, 0.7925], ["O", 0.0232, 0.8749, 0.7361], ["O", 0.4956, 0.6056, 0.8522], ["O", 0.1554, 0.346, 0.667], ["O", 0.4421, 0.4051, 0.7257], ["O", 0.2482, 0.0839, 0.7352], ["Tm", 0.6581, 0.3801, 0.8233], ["O", 0.8432, 0.8354, 0.8], ["O", 0.6998, 0.8625, 0.9567], ["O", 0.3404, 0.1751, 0.9561], ["O", 0.1208, 0.0756, 0.8488], ["O", 0.317, 0.9502, 0.8408], ["Ta", 0.1015, 0.6371, 0.6978], ["O", 0.8686, 0.0856, 0.9004], ["Ta", 0.4424, 0.7113, 0.7687], ["Ta", 0.9515, 0.4742, 0.8762], ["Tm", 0.1652, 0.9926, 0.9304], ["O", 0.3369, 0.0088, 0.9011], ["O", 0.9282, 0.6089, 0.9023], ["O", 0.0108, 0.0183, 0.9601], ["Ta", 0.0123, 0.3081, 0.6956], ["Tm", 0.4554, 0.253, 0.7502], ["O", 0.3785, 0.0497, 0.7746], ["O", 0.1821, 0.2679, 0.7867], ["O", 0.999, 0.7694, 0.8493], ["Tm", 0.6391, 0.4871, 0.6974], ["Tm", 0.509, 0.0206, 0.8033], ["O", 0.2372, 0.8202, 0.7217], ["O", 0.4865, 0.4686, 0.9595], ["O", 0.5577, 0.1676, 0.8452], ["Tm", 0.3808, 0.4336, 0.8082], ["O", 0.3029, 0.6632, 0.6724], ["Ta", 0.5423, 0.4958, 0.8794], ["Ta", 0.2084, 0.903, 0.7581], ["O", 0.9556, 0.5837, 0.725], ["O", 0.0044, 0.9797, 0.6708], ["Tm", 0.552, 0.1774, 0.926], ["Tm", 0.8577, 0.7021, 0.7638], ["Ta", 0.8561, 0.7383, 0.8829], ["Tm", 0.3649, 0.8364, 0.9379], ["Tm", 0.7391, 0.1466, 0.8673], ["O", 0.3289, 0.156, 0.6695], ["Tm", 0.3324, 0.4725, 0.7006], ["Tm", 0.6669, 0.1889, 0.6932], ["Ta", 0.341, 0.3439, 0.9354], ["O", 0.7274, 0.6635, 0.7277], ["Tm", 0.0684, 0.2092, 0.8766], ["O", 0.057, 0.3986, 0.8909], ["Ta", 0.7425, 0.0599, 0.7538], ["O", 0.85, 0.1529, 0.9599], ["O", 0.1889, 0.3797, 0.8394], ["O", 0.0933, 0.2293, 0.7183], ["O", 0.4883, 0.5105, 0.6691], ["O", 0.1339, 0.4892, 0.7158], ["O", 0.8337, 0.3606, 0.8468], ["O", 0.9576, 0.8826, 0.9098], ["O", 0.6137, 0.9037, 0.7826], ["O", 0.1917, 0.8486, 0.958], ["O", 0.803, 0.662, 0.6698], ["Ta", 0.0052, 0.9112, 0.8258], ["O", 0.8298, 0.6322, 0.959], ["O", 0.7879, 0.5067, 0.7869], ["O", 0.1947, 0.3296, 0.9582], ["O", 0.8493, 0.1916, 0.6697], ["O", 0.4383, 0.6779, 0.7282], ["O", 0.3675, 0.4711, 0.9015], ["O", 0.368, 0.7434, 0.8373], ["O", 0.0755, 0.7391, 0.7804], ["O", 0.2867, 0.5558, 0.7851], ["O", 0.3303, 0.7515, 0.894], ["O", 0.5462, 0.6433, 0.7907], ["O", 0.2157, 0.1849, 0.9047], ["O", 0.8332, 0.974, 0.7351], ["Tm", 0.8407, 0.3961, 0.7571], ["Tm", 0.8218, 0.8321, 0.6966], ["O", 0.8495, 0.237, 0.7271], ["O", 0.6679, 0.3455, 0.6675], ["O", 0.997, 0.4853, 0.6697], ["O", 0.5054, 0.0121, 0.6691], ["O", 0.3488, 0.6728, 0.9605], ["Tm", 0.3409, 0.1398, 0.8636], ["Ta", 0.8555, 0.012, 0.9395], ["Ta", 0.8389, 0.4869, 0.9401], ["O", 0.9829, 0.4885, 0.9598], ["O", 0.5921, 0.003, 0.7265], ["O", 0.6524, 0.3234, 0.7279], ["O", 0.8286, 0.8576, 0.8561], ["O", 0.4497, 0.3535, 0.8482], ["O", 0.658, 0.8407, 0.6714], ["Tm", 0.2832, 0.5667, 0.8695], ["O", 0.6942, 0.1834, 0.78], ["O", 0.6791, 0.3387, 0.9602], ["O", 0.1188, 0.9814, 0.7913], ["Tm", 0.4849, 0.8373, 0.6925], ["Tm", 0.0572, 0.0842, 0.7539], ["Tm", 0.6504, 0.7984, 0.8254], ["O", 0.6809, 0.6562, 0.9029], ["O", 0.5682, 0.0181, 0.8979], ["O", 0.1257, 0.7828, 0.6688], ["O", 0.9226, 0.1712, 0.8399]]}, "definitions": "The barrier for holes is the channel's valence edge less the insulator's, and that for electrons is the insulator's conduction edge less the channel's. By our own rule, the glass's valence edge passes over one filled level for every 20 anions, which in oxides usually puts it 0.2 to 0.7 eV under the highest, and with nitrogen can put it further. Its conduction edge passes over up to as many empty levels that are spread over fewer than ten atoms.", "run_times": ["r²SCAN and HSE06 on the channel's crystal in our DFT code (4 atoms): 11 s on 16 vCPUs (Intel Xeon).", "melt, quench and vibrations of the glass with PET-MAD, 6 runs (99 atoms): 1,842 to 2,835 s each on 4 vCPUs (AMD EPYC).", "r²SCAN relaxation of the glass in our DFT code, 6 runs (99 atoms): 150 to 745 s each on 16 vCPUs (AMD EPYC, Intel Xeon).", "levels of the glass in our DFT code, once with HSE06 and twice with dielectric-dependent PBE0, 6 runs (99 atoms): 195 to 895 s each on 16 vCPUs (AMD EPYC, Intel Xeon).", "melt and quench of the insulator on the channel with PET-MAD, 10 runs (281 atoms): 916 to 1,679 s each on 16 vCPUs (AMD EPYC, Intel Xeon).", "r²SCAN relaxation of the stack in our DFT code, 10 runs (371 atoms): 413 to 1,656 s each on 16 vCPUs (Intel Xeon)."]}